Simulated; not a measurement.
{"formula": "BiCrSe2", "space_group": "R-3m", "property": "magnetic moments under pressure", "method": {"name": "r²SCAN+rVV10, from cells of slightly less and more volume with the shape and atoms relaxed, at 0 K", "program": "dft", "known_error": "In our tests of r²SCAN on three strongly magnetic metals, the net moment's fall with pressure was within 12% of the measured one in two of them, but three times too small in YFe₂, and in 29 crystals whose d ln m/d ln V was 1 or more, another meta-GGA found no magnetic order in half, and typically differed by a factor of two in the rest."}, "notes": ["The values leave out spin–orbit coupling.", "The remaining notes are on the crystal's structure and ground state.", "Without a U, r²SCAN+rVV10 can turn an insulating sulfide or selenide with moments into a metal, as r²SCAN did GaV₄S₈ in our tests, though most such metals had no gap in HSE06 either.", "r²SCAN+rVV10 can give a metal moments that are too large, or that the real one lacks, and can choose the wrong order."], "caution": "The crystal's structure or ground state is in some doubt; see the notes after the results.", "values": {"log_moment_slope_with_log_volume": 0.49, "hydrostatic_bulk_modulus_GPa": 65.2}, "structure": {"cell": {"a": 3.628, "c": 25.661}, "sites": [["Bi", "3a", 0, 0, 0], ["Cr", "3b", 0, 0, 0.5], ["Se", "6c", 0, 0, 0.113]], "relaxed_in": "r²SCAN+rVV10", "starting_structure": "a calculated one from the Alexandria database"}, "ground_state": {"method": "r²SCAN+rVV10", "program": "dft", "energy_above_hull_meV_per_atom": 16, "magnetic_order": "antiferromagnetic", "kind_of_order_is_decided_in_this_method": false}, "notes_on_the_results": {"notes": ["With 2% less and more volume (steps of 0.02 in ln V), and the shape and atoms relaxed, in the same magnetic order, the pressure changes by +1.36 and −1.25 GPa, which is a bulk modulus of 65.2 GPa. Each 1% of volume changes a by 0.41% and c by 0.18%.", "The integral of the spin density's size, which is 0.86 μB per atom, changes by −0.97% when squeezed and by +0.98% when stretched, so d ln m/d ln V is 0.49.", "The remaining notes are on the crystal's structure and ground state.", "The magnetic order is undecided, since the lowest states are too close to rank with confidence.", "Spin–orbit coupling takes the ground state's density of states at the Fermi level from 0.14 to 0.19 per eV per atom."]}, "run_times": {"this_property": ["r²SCAN+rVV10 relaxation in a fixed cell, 5 runs (8 atoms, 484 k-points, spin-polarised): from 13 s (1 step) to 26 s (3 steps) on 16 vCPUs (Intel Xeon), summing to 86 s."]}}